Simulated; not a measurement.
{"formula": "Ni(NO3)2·2H2O", "space_group": "P2_1/c", "property": "relaxed structure and formation energy", "method": {"name": "r²SCAN+U+rVV10 (U = 2.4 eV on Ni)", "program": "dft", "known_error": "On oxides and halides with a U in our tests, it missed measured formation enthalpies by 0.03 eV per atom and volumes by 2% on average. Its competing phases and elements may have used any of our builds. Put on one zero, their energies agreed within 0.13 meV per atom in nine of ten, but about one magnetic run in fifty ended in another state."}, "notes": ["The hull is built from a list of measured and predicted phases of these elements, in the same method. Most of those were relaxed by a learned potential and then loosely by DFT, which in a few left the potential's cell as it was.", "The energies of the metals with a U, and of O₂, F₂ and Cl₂, each have a shift that is fitted to measured formation enthalpies.", "The formation energy leaves out zero-point energy, which matters with so much hydrogen.", "A label such as H1 counts that element's sites, in the structure's order.", "Our list of phases has no other structure of this formula, so none was compared.", "In our tests on oxides of divalent Mn or Ni, the gap in r²SCAN with a U was mostly too narrow, by up to 1.8 eV.", "r²SCAN+U+rVV10 can choose the wrong magnetic order, or give one to a crystal that really has none."], "caution": "Some of these results are doubtful; see the notes after them.", "values": {"formation_energy_eV_per_atom": -0.811, "energy_above_hull_meV_per_atom": 0, "band_gap_eV": 3.57, "gap_is_direct": false, "least_direct_gap_eV": 3.72, "density_g_per_cm3": 2.68, "volume_Å3_per_atom": 9.05, "magnetic_order": "ferromagnetic", "kind_of_order_is_decided_in_this_method": false, "net_moment_μB_per_formula_unit": 2.0, "dimensions_of_bonding": 2, "is_polar": false, "nearest_neighbours_Å": {"H–O": 0.97, "N–O": 1.22, "Ni–O": 2.02}, "neighbours": {"Ni": "6 O (2 at 2.02, 2 at 2.07 and 2 at 2.09 Å) [NiO₆ octahedron, angles 83 to 97°]", "N": "3 O (1 at 1.22 and 2 at 1.27 Å)", "H1 and H2": "1 O at 0.97 to 0.98 Å, facing 1 O at 1.91 to 1.98 Å (O–H···O 138 to 158°)", "O1 and O3": "1 N at 1.27 Å and 1 Ni at 2.07 to 2.09 Å (N–O–Ni 123 to 125°)", "O2": "2 H at 0.97 and 0.98 Å (104° apart) and 1 Ni at 2.02 Å", "O4": "1 N at 1.22 Å"}, "lowest_mixture_of_other_formulas": [{"formula": "Ni(NO3)2·4H2O", "space_group": "P-1", "share_of_atoms": 0.7, "formation_energy_eV_per_atom": -0.898, "structure_is_from": "Alexandria"}, {"formula": "Ni(NO3)2", "space_group": "Pa-3", "share_of_atoms": 0.3, "formation_energy_eV_per_atom": -0.583, "structure_is_from": "the Materials Project"}], "energy_above_that_mixture_meV_per_atom": -7}, "structure": {"cell": {"a": 5.606, "b": 5.816, "c": 8.325, "beta": 90.64}, "sites": [["Ni", "2a", 0, 0, 0], ["N", "4e", 0.2499, 0.1533, 0.2984], ["H", "4e", 0.2178, 0.6678, 0.1127], ["H", "4e", 0.4114, 0.7154, 0.512], ["O", "4e", 0.0468, 0.1182, 0.235], ["O", "4e", 0.2429, 0.7571, 0.51], ["O", "4e", 0.2593, 0.2284, 0.9272], ["O", "4e", 0.4323, 0.0774, 0.2406]], "relaxed_in": "r²SCAN+U+rVV10 (U = 2.4 eV on Ni)", "before_relaxation": {"source": "a calculated one from the Materials Project", "space_group": "P2_1/c", "cell": {"a": 5.913, "b": 6.254, "c": 8.559, "beta": 90.93}, "sites": [["Ni", "2a", 0, 0, 0], ["N", "4e", 0.2383, 0.1698, 0.2952], ["H", "4e", 0.2324, 0.6969, 0.1166], ["H", "4e", 0.3959, 0.7, 0.4978], ["O", "4e", 0.0476, 0.1359, 0.228], ["O", "4e", 0.2366, 0.7369, 0.5128], ["O", "4e", 0.2435, 0.2115, 0.9182], ["O", "4e", 0.4164, 0.0922, 0.2471]]}}, "notes_on_the_results": {"notes": ["DFT reaches this structure both by itself and after a learned potential has taken the relaxation's first steps. No distortion of lower symmetry was looked for, except any that an order of spins or orbitals brings, so the crystal may be unstable against one.", "Another state ties with parallel spins, which are shown by convention.", "Through its 6 O, Ni shares corners with 4 N. Through its 3 O, N shares corners with 2 Ni.", "The strongest bonds, judged by their lengths, form layers, and the shortest contact between those is H–O at 1.91 Å. Between atoms other than H it is O–O at 2.84 Å.", "The formation energy is relative to Ni's fitted energy, N₂ molecules, H₂ molecules and O₂'s fitted energy.", "The magnetic order is undecided, since the lowest states are too close to rank with confidence.", "The gap depends on the order: in r²SCAN+U+rVV10 and on the same k-points, another state, with opposed spins and no net moment, has a gap that is 0.10 eV wider.", "Occupations of the d shells' natural orbitals, out of 1 for each spin, with U = 2.4 eV on Ni: Ni, majority 1.00 × 4, 0.99 and minority 1.00 × 2, 0.99, 0.14, 0.12.", "The band gap runs from the top of the valence bands at Γ in the majority spin to the bottom of the conduction bands at Γ in the other. The least direct gap within one spin lies at Γ."]}, "run_times": {"relaxation_and_ground_state": ["The learned potential PET-OMat, first guess at the structure, which DFT may not use (30 atoms): 16 s on 4 vCPUs (Intel Xeon).", "r²SCAN+U+rVV10 single point, 17 runs (spin-polarised): from 6 s (30 atoms, 36 k-points, light settings) to 36 s (60 atoms, 48 k-points, light settings) on 16 vCPUs (AMD EPYC), summing to 3.8 min.", "r²SCAN+U+rVV10 single point (30 atoms, 36 k-points, light settings): 13 s on 4 vCPUs (AMD EPYC).", "r²SCAN+U+rVV10 relaxation, 8 runs (spin-polarised): from 9 s (30 atoms, 24 k-points, 2 steps) to 47 s (60 atoms, 18 k-points, 13 steps) on 16 vCPUs (AMD EPYC), summing to 3.4 min.", "r²SCAN+U+rVV10 single point with band energies, 2 runs (30 atoms, 160 k-points, spin-polarised): 23 s (bands at 5 k-points) and 32 s (bands at 96 k-points) on 16 vCPUs (AMD EPYC).", "Together these used 2.2 vCPU-hours."]}}